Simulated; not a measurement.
{"fragment": "Mo(PF3)6", "formula": "MoP6F18", "covered_by": "N(CH3)2*, 2 in the cell, or 1.2 a nm²", "face": "tetragonal MoSi₂(112)", "about": "Part of a network of reactions for the thermal atomic layer deposition of MoSi2 on itself. The slab was cut from the crystal at rev-vdW-DF2's lattice (a = 3.215, c = 7.867 Å), and is 8.3 Å thick, with its lowest 57% of atoms held and Si outermost. In rev-vdW-DF2 it had the lowest surface energy of 19 endings of 9 low-index faces that aren't polar, each in its smallest cell, at chemical potentials midway between those of the film's equilibria with its two neighbouring solids. In rev-vdW-DF2's tests of this slab with Cl, CO and an adatom, a finer k-mesh than the energies' moved an energy of adsorption by up to 0.02 eV (1.8%), a wider cell (where the site was the same) by 0.03 eV (2.3%), and more held layers by 0.09 eV (7.4%), where the percentages are of those energies' mean size. Its outer atoms shift off their symmetric places, in patterns that lie within 0.02 eV a cell of one another. The film is taken to be this form of the crystal, though it may grow in another, or be amorphous.", "method": "Plane-wave PAW DFT in our DFT code. rev-vdW-DF2 made the structures and vibrations, from starts that learned potentials proposed, and r²SCAN+rVV10, optB88-vdW and RPBE are single points on those structures. optB88-vdW is close kin to rev-vdW-DF2, so their agreement shows little. RPBE has no dispersion, so it binds large fragments too weakly, to the slab and to each other. A star marks what is adsorbed. Energies are electronic, with no zero-point energy unless they say so. PET-MAD ran with D3 dispersion. The slab is Mo32Si80, with its lowest 64 atoms held, in a cell of 1.65 nm² by 30 Å, with a dipole correction. Its k-mesh is 2×2 shifted for structures and 2×2 shifted for energies, which are extrapolated from a Gaussian smearing of 0.2 eV. Each energy had a search for lower electronic states. rev-vdW-DF2's also tested for a magnet, and the other methods have spin only where it found one. In a bond or a structure the slab's atoms are marked (s) and the layer's (l), and z is from the slab's highest atom under the layer alone. Atoms count as bonded within 1.22 times the sum of their covalent radii plus 0.1 Å, and hollows of different stacking aren't told apart. Wavenumbers are with the slab held still, so by the reduced mass the stretch of a bond to one of its atoms is too low, by up to about half where that atom is much the lighter. The layer is held still too, so the stretch of a heavy atom's bond to one of its light atoms can be several times too low. The layer's copies are spectators, and whatever the equation names is added to them. Every structure has that same count, which stay whole on the slab but are arranged anew, and its energy is taken against the layer alone, as its own search arranged it, which needn't be the lowest way. What is added can squeeze the spectators into the rest of a small cell, which can cost more than on a wide face at this coverage. Only a metal atom that is added, bare or in a complex, may bond to spectators, and not if one of its ligands is their like. Any other bond to one counts as another species, and so as another step. Whether such a layer would form, or last at a process's temperature, isn't tested here.", "the_layer_alone_in_rev-vdW-DF2": {"copies_by_their_bonds": {"N to 1 Si": 2}}, "known_errors": ["Against 9 binding energies of H, O and small molecules on Ru, Rh and Ir, derived from measurements, the mean absolute error was 0.33 eV (29% of the mean size) in rev-vdW-DF2, 0.49 (43%) in r²SCAN+rVV10, 0.33 (29%) in optB88-vdW and 0.29 (25%) in RPBE. In rev-vdW-DF2, all of them were too strong. RPBE's error is mostly that of NH₃ and two alkanes, which it binds too weakly or not at all. In rev-vdW-DF2, 7 differences between them of over 0.2 eV (0.61 on average) were 25% off, and 100% had the right sign. So rev-vdW-DF2 missed our pass mark (0.2 eV and 25%, with differences under 50% off and 85% right in sign). Trends between faces are barely tested. No measured case had a halogen, a precursor or a large ligand, or was on Mo or a compound.", "In all 26 whole reactions that were checked against tabulated enthalpies (of metal halides, carbonyls and RuO₄), all four methods put the way from the gaseous precursor to the film too far uphill, by a mean 1.6 to 1.9 eV a molecule (47% to 57% of the mean size). Their spread doesn't show this error, and how it's shared among the steps is unknown.", "That check is of clean faces. Among spectators only two values were checked, water's binding among O on Ru and CO's barrier to burning among O on Rh (with 0.44 of a layer, against the measured 0.5), and the mean absolute error was 0.18 eV (20% of the mean size) in rev-vdW-DF2, 0.33 (37%) in r²SCAN+rVV10, 0.18 (21%) in optB88-vdW and 0.27 (30%) in RPBE. These are too few for a pass.", "A lower arrangement may exist. A fragment that is no step's reactant has seldom had such a start.", "Of 161 random states and tops on covered faces, a search twice as long from another seed found one lower by over 0.1 eV for 29 (18%), by 1.12 eV at most, and only a higher one for 25. It found one for 1 of the 2 that had none.", "In 14 random cases with no spin in the narrower cells, VASP's r²SCAN+rVV10 gave the saddles' heights over their two ends within 0.008 eV of this program's on average (1.0% of their mean size), and 0.04 eV at worst."], "search": "The learned potential PET-MAD relaxed 56 starts, and then 32 changes to the lowest. The starts brought the free molecule down onto the layer or into a hole in it, or took its poses from the clean face, so a lower form may lie behind a barrier. Another learned potential relaxed the lowest again. DFT relaxed 4 of the proposed structures.", "reaction": "Mo(PF3)6(g) → Mo(PF3)6*", "its_energy_eV": {"covered": {"rev-vdW-DF2": -0.6, "r²SCAN+rVV10": -0.73, "optB88-vdW": -0.89, "RPBE": 0.41, "range": "1.30 eV, 198% of their mean size (0.29 eV without RPBE)", "signs": "differ, but only by RPBE's"}, "clean": {"rev-vdW-DF2": -0.51, "r²SCAN+rVV10": -0.64, "optB88-vdW": -0.73, "RPBE": 0.34}}, "rise_from_the_clean_face_eV": {"rev-vdW-DF2": -0.08, "r²SCAN+rVV10": -0.09, "optB88-vdW": -0.15, "RPBE": 0.07, "range": "0.22 eV, of values near zero (0.07 eV without RPBE)", "signs": "differ, but only by RPBE's"}, "in_rev-vdW-DF2": {"bonded": "it lies clear of the slab", "bonded_on_the_clean_face": "no bond to the slab", "bonds_to_the_slab_Å": "none, and the nearest contact is 3.27 Å", "own_bonds_Å": {"Mo1–P3": 2.36, "F2–P3": 1.58, "P3–F4": 1.58, "P3–F5": 1.58, "Mo1–P7": 2.38, "F6–P7": 1.58, "P7–F8": 1.58, "P7–F9": 1.57, "Mo1–P11": 2.38, "F10–P11": 1.58, "P11–F12": 1.58, "P11–F13": 1.57, "Mo1–P15": 2.36, "F14–P15": 1.58, "P15–F16": 1.58, "P15–F17": 1.57, "Mo1–P19": 2.38, "F18–P19": 1.58, "P19–F20": 1.58, "P19–F21": 1.57, "Mo1–P23": 2.36, "F22–P23": 1.58, "P23–F24": 1.58, "P23–F25": 1.58}, "bader_charge_e": -0.14, "bader_charges_e": {"Mo1": 0.62, "F2": -0.79, "P3": 2.26, "F4": -0.79, "F5": -0.79, "F6": -0.79, "P7": 2.26, "F8": -0.8, "F9": -0.8, "F10": -0.8, "P11": 2.26, "F12": -0.79, "F13": -0.81, "F14": -0.79, "P15": 2.26, "F16": -0.79, "F17": -0.79, "F18": -0.81, "P19": 2.26, "F20": -0.79, "F21": -0.8, "F22": -0.79, "P23": 2.25, "F24": -0.79, "F25": -0.79}, "work_function_eV": {"the_layer_alone": 4.12, "with_it": 4.26}, "wavenumbers_cm-1": "2 10 15 19 19 21 23 29 32 43 45 49 58 61 63 73 82 86 88 88 90 168 169 170 192 193 195 197 199 200 203 203 207 210 213 215 313 316 317 340 341 347 356 357 358 360 362 365 404 404 405 465 467 476 480 481 507 786 789 790 795 802 807 811 815 818 820 825 835 845 849 850 851 860 908", "to_the_nearest_spectators_Å": ["F13–H(l) 2.74", "F21–H(l) 4.35"], "structure_Å": "Mo1 0.00 0.00 4.88; F2 1.58 2.69 6.33; P3 0.26 1.82 6.36; F4 0.23 1.54 7.91; F5 -0.78 3.01 6.34; F6 -0.32 -3.33 4.33; P7 -0.30 -1.95 3.55; F8 -1.65 -2.16 2.76; F9 0.71 -2.37 2.43; F10 -0.91 2.58 2.77; P11 -1.45 1.32 3.54; F12 -2.67 2.03 4.27; F13 -2.28 0.67 2.36; F14 2.44 -0.53 7.22; P15 1.47 -1.27 6.22; F16 2.56 -2.16 5.50; F17 0.94 -2.36 7.22; F18 2.57 -0.17 2.57; P19 1.93 0.73 3.70; F20 3.26 0.96 4.53; F21 1.93 2.11 2.94; F22 -2.55 0.29 7.15; P23 -1.92 -0.67 6.07; F24 -3.25 -0.96 5.25; F25 -1.92 -1.99 6.94; H(l) -4.92 0.63 3.10; H(l) 5.11 4.88 1.89"}, "run_times": ["a search for a fragment's layers with the learned potential PET-MAD (229 atoms): 10,271 s on 16 vCPUs (AMD EPYC).", "anneals by molecular dynamics, and relaxations with a learned potential, and not DFT (130 atoms): 50 s on one shared H100.", "relaxations with a learned potential, and not DFT, 2 runs (130 to 155 atoms): 1 to 3 s each on one shared H100.", "rev-vdW-DF2 relaxation of a slab in our DFT code, 8 runs (130 to 155 atoms): 186 to 1,188 s each on 16 vCPUs (AMD EPYC, Intel Xeon).", "rev-vdW-DF2 single point on a slab in our DFT code, with a search for lower electronic states, 4 runs (130 to 155 atoms): 35 to 534 s each on 16 vCPUs (AMD EPYC, Intel Xeon).", "a search for a fragment's poses with the learned potential PET-MAD (137 atoms): 2,255 s on 16 vCPUs (AMD EPYC).", "a search for a fragment's poses among spectators with the learned potential PET-MAD (155 atoms): 1,310 s on 16 vCPUs (Intel Xeon).", "r²SCAN+rVV10 single point on a slab in our DFT code, with a search for lower electronic states, 2 runs (130 to 155 atoms): 199 to 421 s each on 16 vCPUs (AMD EPYC, Intel Xeon).", "optB88-vdW single point on a slab in our DFT code, with a search for lower electronic states, 2 runs (130 to 155 atoms): 50 to 85 s each on 16 vCPUs (AMD EPYC, Intel Xeon).", "RPBE single point on a slab in our DFT code, with a search for lower electronic states, 2 runs (130 to 155 atoms): 82 to 143 s each on 16 vCPUs (Intel Xeon).", "rev-vdW-DF2 force constants of an adsorbate by finite differences in our DFT code, 5 runs (155 atoms): 659 to 2,153 s each on 16 vCPUs (AMD EPYC, Intel Xeon)."]}